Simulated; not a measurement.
{"step": "CHC* → C2* + H*", "face": "θ-CuAl₂(001)", "about": "Part of a network of reactions for the thermal atomic layer deposition of CuAl2 on itself. The slab was cut from the crystal at rev-vdW-DF2's lattice (a = 6.044, c = 4.870 Å), and is 7.1 Å thick, with its lowest 55% of atoms held and Al outermost. In rev-vdW-DF2 it had the lowest surface energy of 29 endings of 9 low-index faces that aren't polar, each in its smallest cell, at chemical potentials midway between those of the film's equilibria with its two neighbouring solids. In rev-vdW-DF2's tests of this slab with Cl, CO and an adatom, a finer k-mesh than the energies' moved an energy of adsorption by up to 0.07 eV (5.8%), a wider cell (where the site was the same) by 0.02 eV (1.8%), and more held layers by 0.10 eV (8.0%), where the percentages are of those energies' mean size. The film is taken to be this form of the crystal, though it may grow in another, or be amorphous.", "method": "Plane-wave PAW DFT in our DFT code. rev-vdW-DF2 made the structures and vibrations, from starts that learned potentials proposed, and r²SCAN+rVV10, optB88-vdW and RPBE are single points on those structures. optB88-vdW is close kin to rev-vdW-DF2, so their agreement shows little, and RPBE has no dispersion, so it binds large fragments too weakly. A star marks what is adsorbed. Each fragment is alone in its cell on a clean face, where a film that grows is crowded and rough. Energies are electronic, with no zero-point energy unless they say so. The slab is Al64Cu24, with its lowest 48 atoms held, in a cell of 1.46 nm² by 22.5 Å, with a dipole correction. Its k-mesh is 3×3 for structures and 3×3 for energies, which are extrapolated from a Gaussian smearing of 0.2 eV. Each energy had a search for lower electronic states. rev-vdW-DF2's also tested for a magnet, and the other methods have spin only where it found one. Wavenumbers are with the slab held still, so by the reduced mass the stretch of a bond to one of its atoms is too low, by up to about half where that atom is much the lighter. Reactants and products are each at their lowest found, and apart, from runs that aren't among those timed here. Atoms count as bonded within 1.22 times the sum of their covalent radii plus 0.1 Å, and hollows of different stacking aren't told apart.", "search": "The learned potential PET-MAD began 18 scans and 40 guesses with the bonds half made, and refined the lowest, which it also tried at 24 other places. Another learned potential climbed from 32 copies of the lowest tops. DFT tried 2 of the lowest paths, and a lower one may exist. Moves between sites and conformers are taken to be faster than the step. One calculator jumped between all these structures, which is the likely cause of any warning on its trajectory's energy.", "known_errors": ["Against 15 barriers of small molecules on Ru, Rh, Ir and NiAl, derived from measurements (three are those of functionals that match molecular beams, one of them RPBE), the mean absolute error was 0.41 eV (46% of the mean size) in rev-vdW-DF2, 0.50 (55%) in r²SCAN+rVV10, 0.35 (39%) in optB88-vdW and 0.16 (18%) in RPBE. On average rev-vdW-DF2 put the 7 from the gas 0.56 eV (77%) too low, the 5 splittings on the surface 0.29 eV (31%) too low and the 3 recombinations 0.28 eV (22%) too high. In rev-vdW-DF2, 29 differences between them of over 0.2 eV (0.87 on average) were 58% off, and 86% had the right sign. So rev-vdW-DF2 missed our pass mark (0.2 eV and 25%, with differences under 50% off and 85% right in sign). RPBE met it. Trends between faces are barely tested. No measured case had a halogen, a precursor or a large ligand, or was on Mo or a silicide.", "A random 162 steps were searched again on PET-MAD alone, about three times as hard and from another seed. In rev-vdW-DF2 its top was over 0.1 eV lower (about 14% of a typical barrier) in 24, and that much higher in 11. Only 10 of the lower ones were converged saddles that lead to the products, and those were at most 0.5 eV lower.", "As a test of the program alone, VASP made r²SCAN+rVV10 single points on the same structures for 1099 steps of smaller fragments without spin. Its barriers differed from our DFT code's by a mean 0.004 eV (0.6% of their mean size), and by at most 0.03."], "outcome": "The top is a saddle that was converged on DFT's forces, with a negative curvature along its mode. DFT relaxations from its two sides gave the structures before and after it. Those could stop at 0.05 eV/Å, so either may be a shelf and no true minimum.", "top_above_the_reactants_eV": {"rev-vdW-DF2": 0.87, "r²SCAN+rVV10": 0.84, "optB88-vdW": 0.78, "RPBE": 0.94, "range": "0.16 eV, 19% of their mean size (0.09 eV without RPBE)"}, "reaction_energy_eV": {"rev-vdW-DF2": 0.29, "r²SCAN+rVV10": 0.36, "optB88-vdW": 0.25, "RPBE": 0.44, "range": "0.19 eV, 57% of their mean size (0.11 eV without RPBE)", "signs": "agree"}, "rates": {"about": "By transition-state theory, at kT/h over the highest in free energy of the top and the two sides, with no tunnelling, diffusion or count of equivalent paths. Where two fragments meet, a constant is per site, and is to be multiplied by both coverages. The adsorbate's atoms vibrate harmonically on a rigid slab, with imaginary modes and those under 50 cm⁻¹ raised to that, which understates the entropy of what is loosely bound.", "°C": [200, 300, 400], "forward": {"rev-vdW-DF2_zero_point_change_to_the_top_eV": -0.13, "rev-vdW-DF2_prefactor_over_the_top_at_300_°C_per_s": "1.3e+13", "log10_rate_constant_per_s": {"rev-vdW-DF2": [5.2, 6.6, 7.7], "r²SCAN+rVV10": [5.5, 6.9, 7.9], "optB88-vdW": [6.1, 7.4, 8.3], "RPBE": [4.5, 6.0, 7.1], "range": [1.6, 1.4, 1.2], "range_without_RPBE": [0.9, 0.8, 0.6]}}, "backward": {"rev-vdW-DF2_zero_point_change_to_the_top_eV": -0.03, "rev-vdW-DF2_prefactor_over_the_top_at_300_°C_per_s": "1.1e+13", "log10_rate_constant_per_s": {"rev-vdW-DF2": [7.1, 8.2, 8.9], "r²SCAN+rVV10": [8.2, 9.0, 9.7], "optB88-vdW": [7.6, 8.6, 9.3], "RPBE": [7.9, 8.9, 9.5], "range": [1.1, 0.8, 0.8], "range_without_RPBE": [1.1, 0.8, 0.8]}}}, "in_rev-vdW-DF2": {"apart": {"CHC*": "C to 3 Al; C to 2 Al", "C2*": "C to 2 Al and 1 Cu (×2)", "H*": "H to 1 Al"}, "along_the_path": {"before": {"eV_against_the_top_on_the_structures_mesh": -0.72, "parting_C2–H3_Å": 1.11, "bonded": "C to 2 Al; C to 1 Al"}, "top": {"eV_against_the_top_on_the_structures_mesh": 0.0, "parting_C2–H3_Å": 1.76, "bonded": "C to 2 Al; C to 1 Al; H to 1 Al"}, "after": {"eV_against_the_top_on_the_structures_mesh": -0.3, "parting_C2–H3_Å": 2.98, "bonded": "C to 2 Al (×2); H to 1 Al"}}, "at_the_top": {"bonds_to_the_slab_Å": {"C1–Al(s)": [1.98, 2.1], "C2–Al(s)": [1.96], "H3–Al(s)": [1.7]}, "own_bonds_Å": {"C1–C2": 1.29}, "bader_charge_e": -2.39, "bader_charges_e": {"C1": -1.11, "C2": -0.74, "H3": -0.54}, "work_function_eV": {"clean": 4.06, "with_it": 4.28}, "largest_move_of_a_slab_atom_Å": 0.83, "wavenumbers_cm-1": "630i 213 314 376 455 506 714 1265 1656", "structure_Å": "C1 0.00 0.00 1.49; C2 1.26 0.26 1.53; H3 2.25 -1.19 1.62; Al(s) -0.89 1.51 0.33; Al(s) -0.57 -1.53 0.37; Al(s) 2.42 1.27 0.32; Al(s) 2.86 -2.06 0.30"}}, "doubts": ["Some of these results are doubtful; see the notes after them."], "notes_on_the_results": {"doubts": ["CHC* moves distant atoms of the slab by up to 0.54 Å, so its energy may include a change of the face itself.", "The top moves an atom of the slab by 0.83 Å, so it doesn't simply lie on the face as that was cut."]}, "run_times": ["a search for a fragment's poses with the learned potential PET-MAD (91 atoms): 115 s on 16 vCPUs (AMD EPYC).", "a search for a step's saddles with the learned potential PET-MAD (91 atoms): 496 s on 16 vCPUs (AMD EPYC).", "rev-vdW-DF2 search for a saddle and its ends in our DFT code, with the learned potential PET-MAD choosing the steps (91 atoms): 979 s on 16 vCPUs (AMD EPYC).", "rev-vdW-DF2 relaxation of a slab in our DFT code (88 atoms): 45 s on 16 vCPUs (AMD EPYC).", "rev-vdW-DF2 single point on a slab in our DFT code, with a search for lower electronic states, 3 runs (88 to 91 atoms): 23 to 221 s each on 16 vCPUs (AMD EPYC).", "r²SCAN+rVV10 single point on a slab in our DFT code, with a search for lower electronic states, 2 runs (88 to 91 atoms): 96 to 103 s each on 16 vCPUs (AMD EPYC).", "optB88-vdW single point on a slab in our DFT code, with a search for lower electronic states, 2 runs (88 to 91 atoms): 29 to 52 s each on 16 vCPUs (AMD EPYC).", "RPBE single point on a slab in our DFT code, with a search for lower electronic states, 2 runs (88 to 91 atoms): 28 to 31 s each on 16 vCPUs (AMD EPYC).", "searches for saddles and their ends with a learned potential, and not DFT (91 atoms): 18 s on one shared H100.", "rev-vdW-DF2 force constants of an adsorbate by finite differences in our DFT code (91 atoms): 407 s on 16 vCPUs (AMD EPYC)."]}